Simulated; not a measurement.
{"formula": "SrMnF6", "space_group": "R-3m", "property": "lattice thermal conductivity", "of": {"temperature_K": 300}, "method": {"name": "harmonic phonons by finite displacements in r²SCAN+U", "program": "Our DFT code for the forces and phonopy 4.13 for the interpolation, with our own scripts for the force constants and sums", "known_error": "In our tests of r²SCAN, 11 of 136 crystals with a measured structure had an imaginary mode, and in 7 crystals whose lowest mode was at 20i to 73i cm⁻¹, VASP's lay within 9 cm⁻¹ of it."}, "notes": ["The remaining notes are on the crystal's structure and ground state.", "In our tests on five chlorides and bromides, the gap in r²SCAN with a U was up to 1.5 eV too narrow. We have tested no fluoride, whose gap may be several eV too narrow.", "r²SCAN+U can choose the wrong magnetic order, or give one to a crystal that really has none."], "caution": "Some of these results are doubtful; see the notes after them.", "values": {"conductivity_W_per_m_K": null}, "structure": {"cell": {"a": 7.116, "c": 6.776}, "sites": [["Sr", "3a", 0, 0, 0], ["Mn", "3b", 0, 0, 0.5], ["F", "18h", 0.1168, 0.8832, 0.6614]], "relaxed_in": "r²SCAN+U (U = 1.7 eV on Mn)", "starting_structure": "a calculated one from the Materials Cloud three-dimensional crystals database, as copied in the data set Massive Atomic Diversity"}, "ground_state": {"method": "r²SCAN+U", "program": "our DFT code", "energy_above_hull_meV_per_atom": 0, "magnetic_order": "ferromagnetic", "kind_of_order_is_decided_in_this_method": false}, "notes_on_the_results": {"notes": ["No conductivity was calculated, since the Boltzmann equation needs every phonon to be real.", "There are imaginary modes at 1 of the 6 wavevectors that were calculated. The lowest calculated mode is 45i cm⁻¹ at Γ. It has 100% of its kinetic energy on F, and moves the atoms mostly perpendicular to c. F moves furthest. So the crystal would distort at 0 K, unless zero-point motion prevents it. Heat can make such a structure stable, which harmonic phonons can't show.", "The remaining notes are on the crystal's structure and ground state.", "The magnetic order is undecided, since the lowest states are too close to rank with confidence.", "The gap depends on the order: in r²SCAN+U and on the same k-points, another state, with opposed spins and no net moment, has a gap that is 0.13 eV wider."]}, "run_times": {"this_property": ["Our DFT code, r²SCAN+U single point, 9 runs (8 atoms, 128 k-points, spin-polarised): 10 to 24 s each on 4 vCPUs (AMD EPYC), summing to 3.3 min.", "Our DFT code, r²SCAN+U single point, 30 runs (spin-polarised): from 10 s (16 atoms, 64 k-points) to 40 s (32 atoms, 32 k-points) on 16 vCPUs (AMD EPYC), summing to 9.9 min.", "Our DFT code, PBEsol+U single point, 2 runs (8 atoms, spin-polarised): 5 s (100 k-points) and 7 s (432 k-points) on 4 vCPUs (AMD EPYC).", "Our DFT code, PBEsol+U relaxation (8 atoms, 100 k-points, spin-polarised, 5 steps): 10 s on 4 vCPUs (AMD EPYC).", "Our DFT code, PBEsol+U single point with band energies, 3 runs (8 atoms, 432 k-points, spin-polarised): from 10 s (bands at 11 k-points) to 11 s (bands at 31 k-points) on 4 vCPUs (AMD EPYC), summing to 32 s.", "Our DFT code, PBEsol+U DFPT permittivity and Born charges with their ground state (8 atoms, 100 k-points, 192-point k-mesh for the field's response in a reduced basis, 960-point k-mesh for the sum of the electric susceptibility, spin-polarised): 3.4 min on 4 vCPUs (AMD EPYC).", "phonopy, phonon spectrum and thermal properties from given force constants (8 atoms): 3 s on 4 vCPUs (AMD EPYC).", "phonopy, phonon density of states from given force constants (8 atoms): 2 s on 4 vCPUs (AMD EPYC).", "Together these used 3.1 vCPU-hours."]}}